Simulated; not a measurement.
{"compound": "Cu2(iPr-guan)2", "formula": "C18H40Cu2N6", "g_per_mol": 467.7, "ligands_with_charges_guessed_from_their_bond_lengths": {"iPr-guan": "CC(C)N=C(N(C)C)[N-]C(C)C, bound by 2 N to 2 metal atoms"}, "crystal": "The start is a measured structure (at 120 K, Jason P. Coyle et al., 2008, doi:10.1021/ic701317y; COD 4304036). As it's used here, it's in C222_1 and is made of molecules, with 2 C18H40Cu2N6 in a primitive cell.", "method": "Plane-wave PAW DFT in VASP 6.6.1, at 520 eV, without spin–orbit coupling. rev-vdW-DF2 relaxed the crystal, with its cell and in its starting symmetry unless a mode at Γ proved clearly unstable, and the free molecule. r²SCAN-D4, r²SCAN+rVV10 and, in all but the dearest crystals, PBE0-D4 are single points on those structures. The compound is taken to stay this crystal and to evaporate whole: melting, other crystal forms, the loss of a ligand and decomposition weren't calculated, so a value doesn't show that it can be sublimed. Each molecule is in a cube that keeps it over 9 Å from its images, with a dipole correction. The crystal's k-mesh is 2×2×2 for its energies, in a primitive cell of 9.8×11.3×12.1 Å, and repeats over at least 10.5 Å for its relaxation. PBE0's exact exchange is cut off at 7 Å in both phases. No other size of molecule was tried in the vapour. Every method shares rev-vdW-DF2's harmonic vibrations. The crystal has no thermal expansion or disorder, which overstates the entropy of sublimation and the pressure. The gas is ideal, with one conformer and any mirror image. Above its melting point the real pressure is the liquid's, which is lower. The vibrations come from finite differences, of 0.015 Å in the gas and 0.015 Å in the crystal, in a cell of 264 atoms at one k-point, with Phonopy and no dipole–dipole correction. Imaginary modes count as real, and none as under 8 cm⁻¹. By our own approximation, each group that can turn has a weak further spring, so that its entropy tends to a free rotor's and doesn't grow without limit.", "known_errors": ["In a check against measurements, rev-vdW-DF2 met our marks for enthalpies and temperatures, but missed our mark for changes between like compounds. They're mostly halides, carbonyls, cyclopentadienyls and β-diketonates, with no amide or alkoxide. Some vibrations, single points and gases' shapes were redone after its first scores.", "On 69 measured crystals the enthalpy's mean error was 13% in rev-vdW-DF2, 13% in r²SCAN-D4, 19% in r²SCAN+rVV10 and 11% in PBE0-D4, with biases of +8%, +3%, +17% and +3%. Part of that is the measurements', as two of one compound differ by 13% on average, in the 39 that have several. In rev-vdW-DF2 the change between 92 like pairs was off by 14 kJ/mol (81% of its mean size), with the right sign in 40 of the 53 changes of 10 kJ/mol or more.", "On 29, the kelvins at which a measured pressure is reached were off by 8%, 12%, 8% and 12%, in that order of methods, and the pressures by a mean 1.0, 1.6, 1.0 and 1.7 powers of ten. For the 16 metal-organics, hypothetical packings included, log10 of the calculated pressure over the measured one averaged +1.2, +1.9, +0.1 and +2.4, and 9 M(acac)3's entropies of sublimation were 12 to 20% too high, which r²SCAN+rVV10's high enthalpies offset.", "Hypothetical packings were off by 24% in 25 enthalpies and 15% in 6 temperatures, in rev-vdW-DF2. The worst temperature, ZrBr4's, was off by -44%.", "A second DFT program, our DFT code, repeated 44 early crystals' static energies on the same structures. It differed by a mean 1.5% in r²SCAN+rVV10, but was always lower in rev-vdW-DF2: by 4 to 7% for compounds with carbon, and by up to 18% for halides.", "In small crystals, 680 eV (six tested) or finer grids (five) moved the static energies by 0.6% at most. Another 3 Å on the least vacuum and the mesh's least repeat (eleven) moved them by up to 0.3%, or 2% in SbI3. A larger cell for the vibrations moved six crystals' entropies by up to 1.6%, and their lowest optical modes by up to 7%, but in 39 whose first cell had forces of over 0.04 eV/Å it moved the entropy by up to 6%, and in 17 of those a low mode by 10 to 58%. ", "For a random 30 early molecules of over 35 atoms, a longer search of the gas's shapes, from another seed, gained at most 0.6 kJ/mol (0.3% of the static energy). "], "spin": {"net_unpaired_electrons": "0", "about": "No other spin of the crystal's own molecule was calculated. The monomer's spin was chosen separately."}, "sublimation": [{"change": "Cu2(iPr-guan)2, crystal → Cu2(iPr-guan)2, gas", "static_energy_kJ_per_mol": {"rev-vdW-DF2": 128.2, "r²SCAN-D4": 119.3, "r²SCAN+rVV10": 136.2, "PBE0-D4": 112.5, "range": "23.7 kJ/mol, 19% of their mean size"}, "enthalpy_at_298_K_kJ_per_mol": {"rev-vdW-DF2": 124.7, "r²SCAN-D4": 115.7, "r²SCAN+rVV10": 132.7, "PBE0-D4": 109.0, "range": "23.7 kJ/mol, 20% of their mean size"}, "entropy_at_298_K_and_1_bar_J_per_mol_K": 240, "zero_point_change_kJ_per_mol": -2.6}, {"change": "1/2 Cu2(iPr-guan)2, crystal → CuC9H20N3 (the monomer), gas", "static_energy_kJ_per_mol": {"rev-vdW-DF2": 287.9, "r²SCAN-D4": 300.9, "r²SCAN+rVV10": 311.2, "PBE0-D4": 276.5, "range": "34.7 kJ/mol, 12% of their mean size"}, "enthalpy_at_298_K_kJ_per_mol": {"rev-vdW-DF2": 281.2, "r²SCAN-D4": 294.2, "r²SCAN+rVV10": 304.5, "PBE0-D4": 269.8, "range": "34.7 kJ/mol, 12% of their mean size"}, "entropy_at_298_K_and_1_bar_J_per_mol_K": 237, "zero_point_change_kJ_per_mol": -6.5}], "vapour_pressure_over_the_crystal": {"°C": [25, 100, 150, 200], "log10_Pa": {"r²SCAN-D4": [-2.8, 1.3, 3.2, 4.7], "r²SCAN+rVV10": [-5.7, -1.1, 1.1, 2.8], "PBE0-D4": [-1.6, 2.3, 4.0, 5.4]}, "K_at_which_it_is_133_Pa_(1_Torr)": {"rev-vdW-DF2": 424, "r²SCAN-D4": 393, "r²SCAN+rVV10": 452, "PBE0-D4": 370, "range": "82 K, 20% of their mean size"}, "share_of_the_molecules_there": {"Cu2(iPr-guan)2": {"rev-vdW-DF2": 1.0, "r²SCAN-D4": 1.0, "r²SCAN+rVV10": 1.0, "PBE0-D4": 1.0}, "CuC9H20N3 (the monomer)": {"rev-vdW-DF2": 4e-20, "r²SCAN-D4": 1.5e-24, "r²SCAN+rVV10": 1.1e-20, "PBE0-D4": 1.5e-23}}}, "parts_of_the_first_static_energy_kJ_per_mol": {"parting_the_rigid_molecules_in_rev-vdW-DF2": 135.1, "their_relaxing_in_the_gas_in_rev-vdW-DF2": -6.9, "the_D4_term_of_r²SCAN-D4": 86.9, "the_D4_term_of_PBE0-D4": 135.3}, "in_rev-vdW-DF2": {"mean_bonds_Å": {"measured": {"Cu–N": 1.876, "Cu to Cu (bridged, and perhaps no bond)": 2.423}, "relaxed_crystal": {"Cu–N": 1.873, "Cu to Cu (bridged, and perhaps no bond)": 2.423}, "gas": {"Cu–N": 1.871, "Cu to Cu (bridged, and perhaps no bond)": 2.421}}, "crystal": {"density_g_per_cm3": 1.314, "short_contacts_between_molecules_Å": {"C···H": 2.57, "H···H": 2.08, "C···C": 3.5, "Cu···C": 4.03}, "lowest_optical_modes_at_Γ_cm-1": "13i 26 31 32 34 39 40 41 46 49 52 53", "space_group": "C222_1", "hall_symbol": "C 2c 2", "cell_Å_and_degrees": [11.272, 21.309, 9.844, 90.0, 90.0, 90.0], "fractional_sites": "Cu 0.4014 0.8424 0.7010; N 0.5000 0.6588 0.7500; N 0.0000 0.5262 0.7500; N 0.4161 0.7555 0.6792; N 0.3974 0.9293 0.7311; C 0.5000 0.7245 0.7500; C 0.5000 0.9607 0.7500; C 0.3946 0.6231 0.7821; C 0.9342 0.5630 0.6517; C 0.2242 0.7302 0.5711; C 0.4018 0.7555 0.4288; C 0.2482 0.9284 0.9132; C 0.1873 0.9442 0.6703; C 0.3591 0.7253 0.5613; C 0.2840 0.9567 0.7761; H 0.4118 0.5914 0.8692; H 0.3226 0.6553 0.8107; H 0.3640 0.5937 0.6959; H 0.8887 0.5322 0.5795; H 0.9952 0.5937 0.5934; H 0.8677 0.5937 0.7012; H 0.1890 0.7039 0.6585; H 0.1988 0.7800 0.5839; H 0.1811 0.7127 0.4780; H 0.4985 0.7519 0.4182; H 0.3775 0.8057 0.4271; H 0.3597 0.7324 0.3409; H 0.3165 0.9375 0.9909; H 0.2383 0.8772 0.9026; H 0.1631 0.9479 0.9489; H 0.2125 0.9625 0.5699; H 0.1026 0.9659 0.7007; H 0.1728 0.8931 0.6596; H 0.3848 0.6754 0.5581; H 0.7934 0.5078 0.7898"}, "gas": {"Cu2(iPr-guan)2": {"search": "The learned potential OrbMol-v2 relaxed 40 shaken starts, with any groups turned, and no other isomer tried. DFT relaxed the shape that it has in the crystal's start, and the potential's lowest. They ended within 0.3 kJ/mol.", "ligand_atoms_at_bonding_distance": "Cu has 2 N (×2)", "dipole_D": 0.0, "symmetry_within_0.3_Å": {"symmetry_number": 4, "is_chiral": true}, "lowest_modes_cm-1": "20 27 32 33 47 47 62 64 69 71 99 103", "structure_Å": "Cu -0.538 -0.101 -1.080; Cu 0.538 0.101 1.080; N 2.640 -2.645 -1.069; N -2.640 2.645 1.069; N 0.979 -1.050 -1.628; N 1.503 -1.436 0.623; N -1.960 0.867 -0.342; N -0.522 1.620 1.347; C 1.692 -1.695 -0.685; C -1.692 1.695 0.685; C 2.374 -3.618 -2.106; C 3.948 -2.715 -0.452; C -3.373 3.431 0.100; C -2.948 2.902 2.459; C 0.602 -1.009 -4.062; C 2.047 0.727 -2.937; C 0.267 -3.045 2.001; C 2.404 -2.001 2.846; C -3.513 -1.002 -0.006; C -3.659 0.436 -2.074; C 1.200 3.319 0.942; C 0.654 2.574 3.291; C 1.591 -0.738 -2.930; C 1.653 -2.513 1.617; C -3.340 0.410 -0.580; C 0.096 2.840 1.893; H 2.522 -4.642 -1.712; H 1.334 -3.519 -2.442; H 3.041 -3.498 -2.982; H 4.062 -1.887 0.258; H 4.735 -2.628 -1.226; H 4.112 -3.668 0.086; H -3.003 3.206 -0.908; H -3.226 4.510 0.298; H -4.463 3.232 0.129; H -2.393 2.199 3.093; H -4.031 2.760 2.639; H -2.691 3.935 2.767; H 0.288 -2.064 -4.075; H -0.302 -0.391 -3.925; H 1.044 -0.763 -5.040; H 2.764 0.914 -2.123; H 1.180 1.393 -2.784; H 2.525 0.989 -3.895; H -0.265 -3.417 1.111; H -0.339 -2.235 2.443; H 0.346 -3.865 2.733; H 3.408 -1.638 2.579; H 2.507 -2.795 3.603; H 1.851 -1.161 3.298; H -3.288 -1.012 1.072; H -2.818 -1.700 -0.503; H -4.542 -1.367 -0.154; H -3.557 1.452 -2.487; H -4.684 0.081 -2.265; H -2.958 -0.220 -2.618; H 0.789 3.515 -0.061; H 1.977 2.542 0.844; H 1.672 4.242 1.316; H -0.138 2.250 3.983; H 1.133 3.476 3.702; H 1.409 1.771 3.245; H 2.487 -1.363 -3.081; H 2.219 -3.351 1.176; H -4.048 1.071 -0.052; H -0.658 3.643 1.957"}, "CuC9H20N3 (the monomer)": {"search": "The learned potential OrbMol-v2 relaxed 40 shaken starts, with its groups turned and its ligands swung about the metal. DFT relaxed the shape that it has in the crystal's start, and the potential's lowest. They ended within 0.3 kJ/mol.", "net_unpaired_electrons": 0, "ligand_atoms_at_bonding_distance": "Cu has 2 N", "dipole_D": 1.52, "symmetry_within_0.3_Å": {"symmetry_number": 2, "is_chiral": true}, "lowest_modes_cm-1": "16i 18 52 85 91 118 138 156 167 210 222 222", "structure_Å": "Cu -1.350 -1.030 0.525; N -0.744 0.306 -0.822; N 1.491 1.138 -0.580; N 0.524 -0.474 0.908; C 0.439 0.335 -0.171; C 1.752 1.408 -1.979; C 2.397 1.758 0.365; C -1.538 2.618 -0.406; C -2.650 1.097 -2.086; C 2.250 -2.074 0.128; C 1.494 -1.979 2.536; C -1.330 1.499 -1.434; C 1.759 -1.172 1.267; H 1.156 0.730 -2.602; H 2.822 1.228 -2.194; H 1.524 2.454 -2.261; H 1.988 1.669 1.379; H 2.500 2.832 0.124; H 3.409 1.310 0.343; H -0.582 2.918 0.053; H -2.206 2.267 0.399; H -1.990 3.508 -0.872; H -2.489 0.304 -2.831; H -3.127 1.957 -2.580; H -3.341 0.706 -1.319; H 1.478 -2.823 -0.115; H 3.173 -2.605 0.412; H 2.455 -1.489 -0.781; H 1.155 -1.322 3.350; H 2.400 -2.512 2.863; H 0.700 -2.721 2.346; H -0.675 1.891 -2.237; H 2.565 -0.449 1.502"}}}, "run_times": ["r²SCAN single point on a molecule, to choose its spin, in VASP, 3 runs (33 to 66 atoms): 50 to 105 s each on 16 vCPUs (AMD EPYC).", "rev-vdW-DF2 relaxation of a crystal and its cell in VASP (132 atoms): 702 s on 16 vCPUs (AMD EPYC).", "rev-vdW-DF2 force constants of a crystal by finite differences in VASP, 8 runs (264 atoms): 2,499 to 4,319 s each on 32 vCPUs (AMD EPYC).", "phonons and free energies from the force constants, in Phonopy (132 atoms): 5 s on 4 vCPUs (Intel Xeon).", "single points on a crystal, up to r²SCAN+rVV10, in VASP (132 atoms): 1,798 s on 16 vCPUs (AMD EPYC).", "single points on a crystal, up to PBE0, in VASP (132 atoms): 33,312 s on 32 vCPUs (AMD EPYC).", "rev-vdW-DF2 single point on a molecule in its crystal's shape, in VASP (66 atoms): 220 s on 16 vCPUs (AMD EPYC).", "a search of a molecule's shapes, with the learned potential OrbMol-v2, 4 runs (33 to 66 atoms): 51 to 274 s each on 8 vCPUs (AMD EPYC, Intel Xeon).", "rev-vdW-DF2 relaxation of a molecule in VASP, 4 runs (33 to 66 atoms): 489 to 948 s each on 16 vCPUs (AMD EPYC, Intel Xeon).", "rev-vdW-DF2 force constants of a molecule by finite differences in VASP, 7 runs (33 to 66 atoms): 1,071 to 3,594 s each on 16 vCPUs (AMD EPYC, Intel Xeon).", "single points on a molecule, up to r²SCAN+rVV10, in VASP, 2 runs (33 to 66 atoms): 600 to 1,444 s each on 16 vCPUs (AMD EPYC).", "single points on a molecule, up to PBE0, in VASP, 2 runs (33 to 66 atoms): 184 to 872 s each on 16 vCPUs (AMD EPYC)."]}